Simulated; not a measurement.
{"material": "amorphous SiO₂/largely crystalline HfO₂ with an oxide layer of 50% Gd and 50% La, at 10.9×10¹⁴ cations/cm²", "family": "thinner and thicker dipole layers between amorphous silica and largely crystalline hafnia", "design": {"dopant": "Gd", "codopant": "La", "share": 50, "cations": 12}, "added_cations_1e14_per_cm2": {"Gd": 5.44, "La": 5.44}, "method": "Learned potentials made this structure. NEP89 quenched the two films, and PET-MAD relaxed them, and then, with every mass set to 25 u, melted the middle of the stack at 5000 K, held it at 3200 K for 4.5 ps, cooled it to 1400 K in 9 ps and then to 100 K, and relaxed it. r²SCAN in VASP at 420 eV (PAW, Γ point, dipole correction) then relaxed it for up to 12 steps, towards 0.12 eV/Å. Atoms tagged 0 stayed where the potentials put them, and those tagged 2 moved as one body. A threshold shift is the vacuum step of a blank, which is the same stack with a layer of HfO₂, less this stack's. The learned potential is poor for open 4f shells, so it melted Y in place of Gd, and only the DFT relaxation tells the two apart. There Gd is trivalent, with its 4f electrons held in the core, so their levels are left out of the gap. Our DFT code has no PAW file of Eu, Gd or Yb with 4f in the core, so VASP calculated these cells. The undoped ones are our DFT code's. The blank's layer has as many cations as this one. What HSE06 adds to the blank is taken from a blank with eight. No cell was tested for whether bonds still join the silica to the hafnia.", "check_against_measurements": "At this dose the method failed its check. With La, Al and Y, mean shifts from the blank were 0.37 V off, where predicting no shift gives 0.29, though the three came out in the measured order. From the stack with no layer, which wasn't the check's zero, they were 0.20 V off. The measured values were interpolated or scaled from other doses, and the other elements and quantities are unchecked at this one. Measured with Gd alone, in other stacks: about −0.35 V from a cap of unknown dose, though +0.11 V without the gate's silicon overlayer (Caraveo-Frescas et al., Applied Physics Letters, 2012). Measured with La alone, in other stacks: −55 mV for each 10¹⁴/cm² (Suarez-Segovia et al., IEEE Electron Device Letters), and −0.35 V from a cap of unknown dose (Sato et al., VLSI Symposium 2008).", "limits": "There is no silicon channel, gate metal or fixed charge, and the layer was put at the interface by hand. The potentials have no explicit long-range electrostatics. PET-MAD's energies favour large dipoles more than r²SCAN's do, so it probably exaggerates differences between layers. The slab's free faces can set its gap. The melt's height is fixed by an assumed volume for each oxide, which the added thickness mostly repeats.", "note": "This is one small glass. Its step scatters from glass to glass by 0.6 to 1.2 V, depending on the layer, so only the mean of many is a prediction. A state's shares are of its weight inside VASP's PAW spheres, and another division would give other shares.", "zero_of_the_shifts": "The blank only adds HfO₂ to HfO₂, which should shift nothing, yet its vacuum step lies 0.41 ± 0.05 V from that of the stack with no layer, for an unknown cause. So the zero of these shifts is unsure by about that much, and those from the blank were mostly more negative than the measured ones.", "threshold_shift_of_all_cells_V": {"mean": -0.717, "standard_error": 0.077, "cells": 127, "mean_from_the_stack_with_no_layer": -0.307}, "r2SCAN": {"vacuum_step_hafnia_less_silica_eV": -1.401, "slab_gap_eV": 3.808, "highest_filled_state_shares": {"Si": 0.0, "O": 0.92, "Hf": 0.03, "Gd": 0.03, "La": 0.02}, "lowest_empty_state_shares": {"Si": 0.0, "O": 0.15, "Hf": 0.85, "Gd": 0.0, "La": 0.0}, "threshold_shift_V": -0.053, "largest_force_left_eV_per_angstrom": 0.243, "dopants": {"Gd": {"effective_coordination_number": 5.41, "oxygen_bond_angstrom": 2.302, "share_of_its_oxygens_on_Si": 0.48, "share_of_its_oxygens_on_Hf": 0.4}, "La": {"effective_coordination_number": 5.69, "oxygen_bond_angstrom": 2.436, "share_of_its_oxygens_on_Si": 0.43, "share_of_its_oxygens_on_Hf": 0.5}}, "Si_O_Si_bridges": 41, "oxygens_on_one_Si": 15, "O_O_bonds": 0}, "structure_from_the_learned_potentials": {"cell_angstrom": [10.5, 10.5, 30.0], "elements": "Si O O O O Si O Si O O O O O O O O Si O O O O Si Si O Si Si Si Si O O O O O O O O O Si O O O Si Si O O O Si O Si Si Si Si O O Si O O O O O O O Si Si O O Si Si O Si O O O O O O O Hf O O O O O O Hf Hf Hf Hf Hf Hf Hf O O Hf Hf Hf Hf Hf Hf Hf Hf Hf Hf O O O O O Hf O O O Hf O O Hf O O O O O O O O O O O O O Hf O O Hf O O O O O Hf O O O O O O Gd O O Gd Gd O La O Gd O O Gd O O O O La O O O O La La O La La Gd O O", "tags": "000001100110010111111111100010001000000110111110011101001001010011111110221112121112121112222121111112212212211121221112221222122211222211122112111111111111111111111111111111", "positions_angstrom": [[9.438, 1.567, 7.146], [3.667, 6.087, 7.305], [10.252, 8.343, 5.525], [7.912, 2.169, 7.299], [0.241, 3.894, 8.427], [1.298, 0.296, 10.981], [4.504, 4.755, 13.163], [0.986, 3.529, 7.054], [6.335, 0.138, 7.06], [5.608, 6.779, 11.819], [4.913, 0.945, 10.969], [3.45, 8.221, 8.829], [4.907, 9.695, 5.168], [10.028, 4.208, 10.561], [9.073, 8.654, 8.025], [1.94, 6.735, 12.201], [0.793, 7.859, 11.829], [6.123, 3.147, 11.543], [1.582, 5.751, 9.638], [1.681, 9.224, 11.74], [2.321, 0.937, 12.249], [6.136, 7.449, 10.481], [5.756, 3.717, 13.025], [10.16, 0.07, 11.439], [0.103, 5.259, 9.414], [6.342, 1.71, 7.416], [2.511, 9.424, 8.238], [1.383, 8.343, 5.729], [5.34, 9.677, 12.87], [2.467, 2.821, 7.176], [5.47, 8.047, 7.109], [5.261, 2.635, 6.599], [4.482, 0.367, 15.215], [9.355, 0.16, 6.365], [1.267, 4.969, 6.38], [10.402, 2.577, 6.29], [9.43, 6.233, 8.765], [3.481, 10.419, 5.58], [10.253, 1.352, 8.54], [1.873, 10.258, 9.483], [5.347, 6.529, 9.324], [2.72, 5.62, 6.059], [1.98, 2.422, 12.887], [3.745, 2.239, 19.625], [6.051, 2.023, 8.982], [5.626, 8.984, 10.315], [4.263, 1.963, 15.036], [7.583, 8.795, 5.78], [6.082, 9.27, 6.245], [5.235, 2.419, 10.326], [5.798, 10.164, 11.398], [9.131, 7.699, 9.362], [2.229, 6.995, 5.295], [7.413, 0.015, 11.507], [9.071, 9.065, 6.436], [2.196, 9.582, 5.01], [8.82, 2.1, 10.52], [1.453, 8.596, 7.335], [3.56, 4.339, 5.392], [7.721, 7.563, 10.146], [3.37, 10.364, 7.221], [10.311, 7.855, 10.5], [4.518, 7.212, 8.118], [3.714, 2.834, 6.079], [7.031, 4.52, 13.608], [0.081, 5.163, 14.481], [8.777, 0.916, 11.634], [9.205, 8.094, 14.266], [1.04, 1.97, 10.556], [10.242, 2.54, 9.791], [4.035, 3.42, 10.062], [3.457, 1.497, 5.149], [0.257, 9.786, 22.963], [3.761, 2.013, 23.172], [2.057, 3.698, 21.25], [5.99, 0.646, 20.915], [2.833, 0.468, 17.687], [7.26, 0.54, 24.552], [7.41, 2.104, 18.701], [7.256, 9.786, 22.965], [9.193, 6.023, 20.966], [5.412, 3.141, 21.422], [4.009, 9.627, 19.98], [5.508, 6.947, 24.983], [7.231, 2.349, 20.632], [3.759, 0.539, 24.551], [0.04, 0.075, 21.027], [7.286, 5.939, 21.184], [3.838, 6.196, 16.88], [2.008, 8.378, 23.448], [9.008, 3.131, 23.468], [9.006, 4.505, 24.937], [2.009, 1.69, 24.987], [9.32, 2.19, 17.617], [5.508, 8.377, 23.448], [10.486, 7.46, 19.954], [3.814, 0.812, 20.999], [7.311, 9.583, 20.728], [8.428, 8.932, 17.242], [3.896, 4.238, 20.505], [3.204, 7.791, 19.848], [7.257, 5.797, 24.562], [3.757, 5.797, 24.562], [4.032, 6.191, 20.612], [9.007, 6.946, 24.983], [5.506, 9.751, 24.915], [9.208, 7.432, 18.395], [2.006, 4.505, 24.936], [5.509, 3.129, 23.468], [5.599, 5.669, 16.185], [8.867, 3.312, 21.401], [9.159, 8.689, 21.303], [0.258, 5.796, 24.561], [3.946, 4.639, 18.425], [3.756, 4.537, 22.983], [0.259, 0.54, 24.551], [0.243, 9.548, 19.429], [0.609, 5.514, 19.384], [9.62, 7.756, 15.837], [0.257, 4.538, 22.981], [5.508, 4.505, 24.936], [7.258, 4.539, 22.982], [1.724, 8.068, 21.217], [0.258, 2.015, 23.172], [9.011, 9.75, 24.916], [2.007, 6.946, 24.981], [6.37, 7.778, 21.0], [3.758, 7.26, 23.166], [0.257, 7.26, 23.164], [9.008, 8.376, 23.448], [4.209, 7.867, 17.923], [8.636, 0.755, 20.864], [2.01, 3.129, 23.468], [9.009, 1.689, 24.99], [7.258, 7.26, 23.165], [7.26, 2.015, 23.173], [1.427, 9.943, 15.189], [9.676, 10.462, 17.165], [0.141, 4.113, 20.658], [5.511, 1.689, 24.99], [2.009, 9.752, 24.916], [1.676, 7.633, 18.483], [1.874, 0.778, 21.267], [3.753, 9.785, 22.963], [0.579, 2.28, 16.635], [3.313, 5.249, 10.874], [8.602, 1.631, 13.084], [0.483, 2.414, 13.462], [2.514, 2.63, 17.741], [1.263, 9.615, 17.388], [7.879, 7.284, 13.9], [9.313, 4.061, 13.007], [8.774, 4.12, 17.365], [2.22, 5.359, 14.074], [2.181, 3.905, 12.279], [3.629, 7.09, 14.917], [10.256, 0.938, 14.899], [6.738, 4.607, 19.861], [10.382, 7.819, 13.173], [0.081, 2.603, 19.336], [6.763, 9.257, 16.186], [6.94, 0.325, 14.398], [8.327, 1.783, 15.857], [5.496, 2.417, 14.026], [4.421, 2.653, 16.48], [2.9, 2.425, 14.296], [10.399, 5.657, 16.871], [5.026, 10.062, 17.685], [2.219, 5.128, 16.316], [3.063, 9.332, 13.796], [6.393, 3.95, 17.517], [5.905, 6.489, 14.023], [8.969, 9.698, 14.311], [7.217, 9.514, 18.774]]}, "structure_after_r2SCAN": {"cell_angstrom": [10.5, 10.5, 30.0], "elements": "Si O O O O Si O Si O O O O O O O O Si O O O O Si Si O Si Si Si Si O O O O O O O O O Si O O O Si Si O O O Si O Si Si Si Si O O Si O O O O O O O Si Si O O Si Si O Si O O O O O O O Hf O O O O O O Hf Hf Hf Hf Hf Hf Hf O O Hf Hf Hf Hf Hf Hf Hf Hf Hf Hf O O O O O Hf O O O Hf O O Hf O O O O O O O O O O O O O Hf O O Hf O O O O O Hf O O O O O O Gd O O Gd Gd O La O Gd O O Gd O O O O La O O O O La La O La La Gd O O", "tags": "000001100110010111111111100010001000000110111110011101001001010011111110221112121112121112222121111112212212211121221112221222122211222211122112111111111111111111111111111111", "positions_angstrom": [[9.438, 1.567, 7.146], [3.667, 6.087, 7.305], [10.252, 8.343, 5.525], [7.912, 2.169, 7.299], [0.241, 3.894, 8.427], [1.307, 0.361, 10.93], [4.481, 4.867, 13.123], [0.986, 3.529, 7.054], [6.335, 0.138, 7.06], [5.567, 6.775, 11.718], [4.956, 0.991, 11.018], [3.45, 8.221, 8.829], [4.907, 9.695, 5.168], [10.066, 4.258, 10.558], [9.073, 8.654, 8.025], [1.973, 6.8, 12.086], [0.839, 7.924, 11.746], [6.083, 3.322, 11.428], [1.609, 5.788, 9.552], [1.705, 9.299, 11.656], [2.3, 1.006, 12.217], [6.157, 7.471, 10.422], [5.724, 3.836, 12.936], [10.168, 0.144, 11.4], [0.128, 5.286, 9.395], [6.342, 1.71, 7.416], [2.511, 9.424, 8.238], [1.383, 8.343, 5.729], [5.398, 9.581, 12.795], [2.467, 2.821, 7.176], [5.47, 8.047, 7.109], [5.261, 2.635, 6.599], [4.462, 0.457, 15.064], [9.355, 0.16, 6.365], [1.267, 4.969, 6.38], [10.402, 2.577, 6.29], [9.43, 6.233, 8.765], [3.481, 10.419, 5.58], [10.253, 1.352, 8.54], [1.882, 10.311, 9.438], [5.392, 6.522, 9.272], [2.72, 5.62, 6.059], [1.959, 2.516, 12.788], [3.607, 2.459, 19.447], [6.043, 1.994, 8.977], [5.667, 9.015, 10.22], [4.256, 2.052, 14.883], [7.583, 8.795, 5.78], [6.082, 9.27, 6.245], [5.214, 2.447, 10.287], [5.828, 10.167, 11.343], [9.141, 7.705, 9.346], [2.229, 6.995, 5.295], [7.432, 0.056, 11.444], [9.071, 9.065, 6.436], [2.196, 9.582, 5.01], [8.814, 2.17, 10.452], [1.453, 8.596, 7.335], [3.56, 4.339, 5.392], [7.747, 7.559, 10.148], [3.37, 10.364, 7.221], [10.334, 7.901, 10.448], [4.518, 7.212, 8.118], [3.714, 2.834, 6.079], [6.986, 4.605, 13.586], [0.031, 5.281, 14.385], [8.777, 0.987, 11.568], [9.217, 8.161, 14.12], [1.063, 2.032, 10.51], [10.254, 2.588, 9.75], [3.983, 3.389, 9.959], [3.457, 1.497, 5.149], [0.142, 10.055, 22.708], [3.646, 2.282, 22.916], [1.953, 3.934, 21.045], [5.852, 0.859, 20.644], [2.85, 0.683, 17.436], [7.145, 0.809, 24.296], [7.326, 2.272, 18.541], [7.141, 10.055, 22.709], [9.016, 6.313, 20.807], [5.313, 3.38, 21.192], [3.791, 9.857, 19.757], [5.393, 7.216, 24.727], [7.115, 2.556, 20.454], [3.644, 0.808, 24.295], [-0.026, 0.563, 20.726], [7.125, 6.222, 20.968], [3.805, 6.368, 16.753], [1.893, 8.646, 23.192], [8.894, 3.4, 23.212], [8.892, 4.774, 24.681], [1.894, 1.959, 24.732], [9.233, 2.265, 17.484], [5.394, 8.646, 23.192], [10.39, 7.683, 19.855], [3.708, 1.014, 20.804], [7.238, 9.829, 20.524], [8.398, 9.064, 17.058], [3.806, 4.431, 20.291], [3.14, 7.972, 19.689], [7.142, 6.066, 24.306], [3.643, 6.066, 24.306], [4.014, 6.374, 20.386], [8.892, 7.215, 24.727], [5.392, 10.02, 24.659], [9.178, 7.653, 18.258], [1.891, 4.774, 24.681], [5.394, 3.398, 23.213], [5.592, 5.906, 16.104], [8.741, 3.568, 21.183], [9.018, 8.912, 21.07], [0.143, 6.065, 24.305], [3.943, 4.814, 18.238], [3.641, 4.806, 22.727], [0.144, 0.809, 24.295], [0.248, 9.789, 19.339], [0.396, 5.607, 19.205], [9.567, 7.841, 15.702], [0.142, 4.807, 22.725], [5.393, 4.774, 24.68], [7.144, 4.808, 22.726], [1.668, 8.192, 21.038], [0.144, 2.284, 22.916], [8.896, 10.018, 24.66], [1.892, 7.215, 24.725], [6.164, 8.097, 20.828], [3.643, 7.53, 22.91], [0.142, 7.529, 22.908], [8.894, 8.645, 23.192], [4.06, 8.09, 17.74], [8.467, 1.002, 20.754], [1.895, 3.398, 23.212], [8.894, 1.958, 24.734], [7.143, 7.529, 22.909], [7.145, 2.284, 22.918], [1.384, 10.026, 15.047], [9.669, 10.572, 17.016], [0.042, 4.234, 20.495], [5.396, 1.958, 24.734], [1.894, 10.021, 24.66], [1.575, 7.733, 18.399], [1.81, 1.084, 21.202], [3.638, 10.054, 22.707], [0.495, 2.442, 16.567], [3.403, 5.307, 10.774], [8.58, 1.718, 13.007], [0.457, 2.579, 13.34], [2.549, 2.872, 17.459], [1.288, 9.75, 17.274], [7.952, 7.302, 13.668], [9.241, 4.213, 12.936], [8.785, 4.212, 17.26], [2.192, 5.438, 13.964], [2.249, 3.962, 12.158], [3.567, 7.214, 14.827], [10.234, 1.042, 14.768], [6.672, 4.847, 19.656], [10.463, 7.918, 13.106], [-0.064, 2.449, 19.438], [6.711, 9.288, 16.002], [6.909, 0.4, 14.266], [8.226, 1.841, 15.794], [5.435, 2.46, 13.807], [4.524, 2.779, 16.296], [2.838, 2.53, 14.251], [10.377, 5.797, 16.768], [5.009, 10.258, 17.542], [2.22, 5.207, 16.229], [3.045, 9.39, 13.705], [6.399, 4.14, 17.36], [5.904, 6.687, 13.926], [8.94, 9.763, 14.164], [7.209, 9.719, 18.566]]}, "run_times": ["melt and quench of 2 cells with the learned potential PET-MAD, 64 runs (174 atoms): 2,532 to 4,941 s each on 4 vCPUs (AMD EPYC, Intel Xeon).", "r²SCAN relaxation in VASP, 127 runs (174 atoms): 2,236 to 8,205 s each on 16 vCPUs (AMD EPYC, Intel Xeon).", "HSE06 single point in VASP, 4 runs (174 atoms): 1,864 to 2,504 s each on 16 vCPUs (AMD EPYC, Intel Xeon)."]}